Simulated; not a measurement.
{"formula": "MoS2", "space_group": "P6_3/mmc", "property": "point defect", "of": {"defect": "Nb on Mo's site"}, "method": {"name": "HSE06 supercell at one k-point, with the atoms relaxed from where r²SCAN+rVV10 left them after a search in PBEsol, and corrected for its size, with r²SCAN+rVV10's changes of energy in a larger supercell of 114 atoms", "program": "VASP 6.6.1, with our DFT code for the band gap and the permittivities, and pydefect 0.10.1 for the correction", "known_error": "Only two deep acceptors' levels were checked, which were 0.06 and 0.13 eV deeper than measured; those tests had no larger supercell and no relaxation in the hybrid."}, "notes": ["Charges from +1 to −1 were calculated, in a supercell of 54 atoms whose images lie 9.5 Å apart. There, at one mean-value k-point, away from Γ, VASP relaxed nine defect structures with PBEsol, and then, with r²SCAN+rVV10, the best at each charge that the defect held. A relaxation stops, often at its first step in the second functional, once it is predicted to gain under 4 meV more in the first or 8 meV in the second, and that gain is counted. One that runs out of steps may have up to 50 meV left. The size correction (after Kumagai and Oba) uses a static permittivity of 5.8 to 14.8 by axis.", "Where Nb has a partly filled d or f shell, its levels are less sure, since its starting structures and spins are r²SCAN's, and a hybrid too can misplace such a shell.", "Only the nearest neighbours are listed, so longer bonds may be left out."], "caution": "Some of these results are doubtful; see the notes after them.", "values": {"host_band_gap_eV": 1.45, "stable_charges": [0, -1], "transition_levels": [{"charges": "0/-1", "above_valence_band_eV": null, "below_conduction_band_eV": null}]}, "structure": {"cell": {"a": 3.173, "c": 12.435}, "sites": [["Mo", "2c", "1/3", "2/3", 0.25], ["S", "4f", "1/3", "2/3", 0.6249]], "relaxed_in": "r²SCAN+rVV10", "starting_structure": "a measured one from the Crystallography Open Database"}, "ground_state": {"method": "r²SCAN+rVV10", "program": "our DFT code", "energy_above_hull_meV_per_atom": 0, "magnetic_order": "none"}, "notes_on_the_results": {"notes": ["VASP then relaxed the perfect cell and three of the defect's structures in HSE06, on the same lattice but without dispersion forces. The perfect cell's atoms moved by up to 0.02 Å, which gained 0.19 eV, and the defect's structures were given the same moves beforehand. The valence-band top is the perfect cell's highest level, moved by r²SCAN's step from its k-point to the true top. The gap of 1.45 eV is HSE06's by our DFT code on r²SCAN's structure, less the 0.02 eV by which relaxing narrowed it at the cell's k-point.", "A carrier is widely spread in the hybrid. In so small a cell its exchange with itself and the size correction then make its level too deep, so that isn't settled. In our tests such acceptors came out 0.15 to 0.35 eV deeper than measured.", "With r²SCAN+rVV10, VASP also relaxed the states that are stable or nearly so in a larger supercell, of 114 atoms whose images lie 13.8 Å apart, and corrected them likewise. That changed their energies by −0.05 eV at 0 and −0.06 eV at −1. HSE06 wasn't run in that cell, and its energies at those charges are given the same changes.", "As the Fermi level rises through the gap, the defect's charge goes from 0 to −1. (0/−1) isn't settled, and came out 0.17 eV above the valence-band top and 1.28 eV below the conduction-band bottom. No positive state was found to be stable in the gap (though the crossing (+1/0) lies only 0.17 eV inside the valence band).", "Counting from the valence-band top, the study from r²SCAN+rVV10's energies, in HSE06's gap of 1.47 eV on r²SCAN's structure, has (0/−1) shallow, about 0.086 eV from the valence-band top by a hydrogen-like model.", "At a charge of 0, with one unpaired electron and 72% of the atoms' spin on seven Mo and one Nb, it has 6 S at 2.43 Å, where Mo had 6 S at 2.39 Å. At a charge of −1, it has 6 S at 2.44 Å, where Mo had 6 S at 2.39 Å.", "The defect's own relaxation in HSE06 gained 0.00 eV at +1, 0.00 eV at 0 and 0.00 eV at −1. At a charge of 0 a carrier has a wide orbital, which in so small a cell gains up to 0.13 eV too much by exchange with itself, so it may be bound that much less.", "The following capture's numbers are only for information, and aren't settled, since its level isn't. At a charge of 0 the defect can capture an electron from the conduction-band bottom, which frees 1.28 eV. The atoms then move, by 0.7 amu^½ Å in mass-weighted distance, and give 0.01 eV to phonons, so the emission peaks at 1.27 eV. They relax too little within the cell for the phonons' energy to be told from noise, but by a classical estimate the band is 0.05 eV wide at half its height at 300 K. The two states' parabolas cross 39.2 eV up, which is the classical barrier to capture without light. Any error in HSE06's gap passes into these energies.", "The remaining notes are on the crystal's structure and ground state.", "At its size, the gap in r²SCAN+rVV10 is typically 20 to 40% too narrow, by our tests, and can be under half the real one."]}, "run_times": {"this_property": ["Our DFT code, r²SCAN single point, 2 runs (6 atoms): 4 s (98 k-points) and 9 s (432 k-points) on 4 vCPUs (Intel Xeon).", "Our DFT code, r²SCAN single point with band energies, 4 runs (6 atoms): from 7 s (98 k-points, bands at 8 k-points) to 11 s (98 k-points, bands at 79 k-points) on 4 vCPUs (Intel Xeon), summing to 34 s.", "Our DFT code, HSE06 single point with band energies (6 atoms, 243 k-points, bands at 4 k-points): 47 s on 16 vCPUs (Intel Xeon).", "Our DFT code, r²SCAN DFPT Γ-point phonons, permittivity and Born charges with their ground state (6 atoms, 243 k-points, 243-point k-mesh for the density and further k-points of its own for the field's response): 12 s on 16 vCPUs (Intel Xeon).", "pydefect, finite-size charge corrections, 14 runs: 2 to 3 s each on 4 vCPUs, summing to 31 s.", "Its runs, timed or not, include those on the perfect crystal, and the semilocal search for the defect's structures."]}}